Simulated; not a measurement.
{"formula": "Zr4AlSnC2", "space_group": "P-6m2", "property": "orbital make-up of the electronic states", "method": {"name": "r²SCAN, with Löwdin's projections of the states", "program": "our DFT code", "known_error": "In our tests on 61 crystals, our DFT code and VASP agreed within 0.05 eV on a centre and 1 point on a share nine times in ten, but another choice of orbitals often changes a share by 10 to 60% of itself, and typically moves a centre by 0.1 eV, or by 0.3 for an early metal's d and 0.7 for a metal's p."}, "notes": ["Our DFT code projects the states on free atoms' orbitals, made orthogonal by Löwdin's method, and our own script averages over energy, so counts and shares are approximate.", "A shell's centre is the mean energy of the middle 80% of its filled states, over all its element's atoms, and its marks are the means around their 10% and 90% points. Its count includes its share of the bonds, so a formally empty shell has one too.", "Energies are from the Fermi level, and states are counted down to −17 eV. A shell may have gaps between its marks, so its centre is a mean and needn't be a level. Weight in a distant band can pull a mark far out, and the centre too.", "Densities of states are of both spins, and are converged to about 5%, except beside narrow peaks and in dips. Those at the Fermi level are averaged over about 0.1 eV, so beside a steep edge they take in its tail.", "The rest of the states lies in shells that aren't named, such as most elements' outer s, or in no orbital, as between the atoms. Most metals' empty p shells aren't projected on, so their neighbours' counts and shares take in part of that weight.", "These states are calculated without spin–orbit coupling, which would split Sn 5p."], "values": {"filled_shells": {"Zr 4d": {"electrons_per_atom": 2.9, "centre_eV": -2.56, "lower_mark_eV": null, "upper_mark_eV": -0.6}, "Al 3p": {"electrons_per_atom": 2.2, "centre_eV": -1.94, "lower_mark_eV": -5.4, "upper_mark_eV": -0.7}, "Sn 5s": {"electrons_per_atom": 1.4, "centre_eV": -7.63, "lower_mark_eV": -9.9, "upper_mark_eV": -3.7}, "Sn 5p": {"electrons_per_atom": 2.8, "centre_eV": -3.01, "lower_mark_eV": null, "upper_mark_eV": -1.4}, "C 2p": {"electrons_per_atom": 3.3, "centre_eV": -3.29, "lower_mark_eV": -4.5, "upper_mark_eV": -2.3}}, "states_at_the_fermi_level_per_eV_per_atom": 0.31, "mean_states_per_eV_per_atom_in_ranges_from_the_fermi_level": {"−1.5 to 0 eV": 0.51, "−0.3 to 0 eV": 0.29, "0 to 0.3 eV": 0.34, "0 to 1.5 eV": 0.42}, "shares_at_the_fermi_level_percent": {"Zr 4d": 75, "Sn 5p": 8, "Al 3p": 7, "C 2p": 3, "Sn 5s": 1, "the rest": 6}, "states_at_the_fermi_level_per_eV_per_atom_of_its_element": {"Zr 4d": 0.47, "Al 3p": 0.18, "Sn 5s": 0.019, "Sn 5p": 0.2, "C 2p": 0.039}}, "structure": {"cell": {"a": 3.35, "c": 14.589}, "sites": [["Zr", "2g", 0, 0, 0.3332], ["Zr", "2h", "1/3", "2/3", 0.1614], ["Al", "1a", 0, 0, 0], ["Sn", "1d", "1/3", "2/3", 0.5], ["C", "2i", "2/3", "1/3", 0.2477]], "relaxed_in": "r²SCAN", "starting_structure": "a calculated one, made by putting other elements into a structure from the Materials Project or the Crystallography Open Database and relaxing it with the learned potential PET-OMat"}, "ground_state": {"method": "r²SCAN", "program": "our DFT code", "energy_above_hull_meV_per_atom": 33, "magnetic_order": "none"}, "notes_on_the_results": {"notes": ["Part of Zr 4d lies far down, among the s bands, which pull its lower mark down to −7.2 eV, so that isn't given as a value.", "Part of Sn 5p lies far down, among the s bands, which pull its lower mark down to −6.9 eV, so that isn't given as a value.", "Within 1.5 eV of the Fermi level the density of states, per eV and atom and averaged over about 0.1 eV, is highest (0.85) at −1.30 eV. It stays above half of that from −1.68 to −0.63 eV, which reaches beyond those 1.5 eV. Within 1.5 eV of the Fermi level it is lowest (0.28) at −0.15 eV."]}, "run_times": {"this_property": ["Our DFT code, r²SCAN single point with density of states (8 atoms, 432 k-points, 2,645-point k-mesh for the density of states): 46 s on 4 vCPUs (AMD EPYC)."]}}